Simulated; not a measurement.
{"formula": "BaNiGa4", "space_group": "Pmma", "property": "optical response and colour of a metal", "method": {"name": "r²SCAN", "program": "dft", "known_error": "In our tests on 21 metals, its reflectance near 633 nm missed the measured one by 4 percentage points in the median, but by 19 to 28 in copper, TiN and AuAl₂, and in an earlier test by 38 in VN."}, "notes": ["The spectrum is that of independent particles, without local fields or spin–orbit coupling. The free electrons' damping isn't calculated, but taken as 0.1 eV. The transitions between bands are smeared by 0.1 eV, and their lifetimes, which would smooth peaks and dips, are left out.", "A reflectance is a flat surface's at normal incidence, and the colour is that of its mirror reflection in daylight. They and ε are means over polarisations. The film is free-standing and has that mean ε, and the sunlight is AM1.5G. The sphere is far smaller than the wavelength, and a value for a range is a mean over photon energy. The dip is the lowest clear local minimum from 390 to 750 nm, and its place is only rough.", "The lowest plasmon is taken as the first energy at which ε₁ rises through zero with an ε₂ under 2, or under 5 if that zero is sharp. The strongest peak of energy loss can lie far higher. Over 8 eV ε₁ often grazes zero, so the plasmon can be many eV wide, and another zero could have counted. Its energy hasn't been tested against measurement."], "values": {"unscreened_plasma_energy_of_free_electrons_eV": 4.12, "least_unscreened_plasma_energy_over_polarisations_eV": 3.69, "polarisation_of_plasmon_and_onset": "along b", "lowest_plasmon_eV": 12.24, "interband_onset_eV": null, "reflectance_percent": {"450 nm": 58, "550 nm": 57, "633 nm": 55, "650 nm": 54}, "permittivity_at_633_nm": {"ε1": 0.06, "ε2": 24}, "dip_in_reflectance": {"wavelength_nm": 680, "reflectance_percent": 54}, "interband_ε2": {"0.5 eV": 42, "0.75 eV": 28, "1 eV": 30, "1.25 eV": 29, "1.5 eV": 27, "2 eV": 23, "3 eV": 15, "5 eV": 8.0}, "colour_CIELAB": {"L*": 80, "a*": -1, "b*": -1, "C*": 1}, "sunlight_absorbed_by_an_opaque_piece_percent": 42, "daylight_through_a_10_nm_film_percent": 20, "width_of_hyperbolic_range_eV": 0.0, "absorption_of_a_small_sphere_in_water_um2_per_um3": {"400 to 700 nm": 13, "700 to 1350 nm": 5.3}, "mean_interband_ε2_from_800_to_2500_nm": 30}, "structure": {"cell": {"a": 7.752, "b": 3.98, "c": 7.921}, "sites": [["Ba", "2e", 0.25, 0, 0.4072], ["Ni", "2e", 0.25, 0, 0.8467], ["Ga", "2a", 0, 0, 0], ["Ga", "2f", 0.25, 0.5, 0.0602], ["Ga", "4j", 0.0739, 0.5, 0.748]], "relaxed_in": "r²SCAN", "starting_structure": "a guess, made by putting other elements into a known structure and scaling its cell"}, "ground_state": {"method": "r²SCAN", "program": "dft", "energy_above_hull_meV_per_atom": 71, "magnetic_order": "none"}, "notes_on_the_results": {"notes": ["The free electrons' plasma energy is 4.12 eV (4.2 along a, 4.5 along b and 3.7 along c). The plasmon is given for light polarised along b, where the crystal conducts best. That polarisation's ε₁ first rises through zero at 1.29 eV, but with an ε₂ of 22 that is too damped to count as a plasmon. The lowest zero that is sharp, or has little loss, is the plasmon at 12.24 eV.", "For light polarised along b, the ε₂ of the transitions between bands is already over 1 at 0.3 eV, the lowest energy that is looked at, so no onset is given. A clear window, in which it stays under 1 just above the plasmon, is looked for only where the plasmon lies under 5 eV.", "At 633 nm, by axis, ε is −12 + 34i along a, 6.5 + 19i along b and 5.9 + 18i along c. Depending on the polarisation, it reflects 69% along a, 49% along b and 47% along c, a contrast of 21 points by the unrounded values.", "The absorption of a small sphere of it in water has no strong, clear peak between 0.5 and 5 eV, but rises to 66 μm² per μm³ by 5 eV. The sphere's plasmon needs ε₁ near −3.5 and a small ε₂.", "From 1.65 eV to 2.63 eV, ε₁ is negative for one polarisation and positive for another, and that is the widest of several such stretches. But to count as hyperbolic it has to be larger in size than ε₂ in both, and no such range is 0.05 eV wide. Within that stretch it comes nearest at 2.00 eV, where ε is −13 + 32i along a, 6.8 + 20i along b and 5.8 + 18i along c."]}, "run_times": {"this_property": ["r²SCAN single point with independent-particle optics (12 atoms, 270 k-points, 135-point k-mesh for the optics, 172 bands, k·p interpolation between the k-points): 4.1 min on 4 vCPUs (Intel Xeon)."]}}